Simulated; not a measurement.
{"formula": "C7H8Br2", "space_group": "P-1", "property": "effective masses", "method": {"name": "r²SCAN+rVV10 without spin–orbit coupling or phonons, as the bare bands' conductivity masses, averaged over each edge's carriers at 300 K", "program": "The DFT code and BoltzTraP2 26.3.1", "known_error": "We have no test on crystals of molecules or on bands as narrow as its electrons', whose masses depend strongly on the functional, and whose real carriers often hop as small polarons."}, "notes": ["A carrier's mass is the harmonic mean over directions.", "The distance to the next band is the least at one k-point, among the states within 0.1 eV of the edge.", "Coordinates of k are in the reciprocal axes of the conventional cell."], "caution": "The crystal's structure or ground state is in some doubt; see the notes after the results.", "structure": {"cell": {"a": 5.247, "b": 11.565, "c": 13.69, "alpha": 78.48, "beta": 80.6, "gamma": 84.17}, "sites": [["C", "2i", 0.0153, 0.2631, 0.1879], ["C", "2i", 0.0248, 0.7533, 0.1339], ["C", "2i", 0.0454, 0.032, 0.2955], ["C", "2i", 0.0387, 0.6543, 0.3055], ["C", "2i", 0.1069, 0.9389, 0.7818], ["C", "2i", 0.126, 0.7403, 0.2235], ["C", "2i", 0.1209, 0.8231, 0.8354], ["C", "2i", 0.1501, 0.4206, 0.7008], ["C", "2i", 0.1628, 0.3209, 0.8735], ["C", "2i", 0.1679, 0.2353, 0.2645], ["C", "2i", 0.182, 0.118, 0.3183], ["C", "2i", 0.246, 0.5133, 0.6132], ["C", "2i", 0.2481, 0.4071, 0.7915], ["C", "2i", 0.3118, 0.3269, 0.2912], ["H", "2i", 0.0008, 0.3531, 0.146], ["H", "2i", 0.0574, 0.9425, 0.3382], ["H", "2i", 0.0876, 0.8218, 0.0707], ["H", "2i", 0.1201, 0.6442, 0.375], ["H", "2i", 0.1645, 0.5081, 0.546], ["H", "2i", 0.1962, 0.6022, 0.6298], ["H", "2i", 0.2172, 1.0051, 0.7985], ["H", "2i", 0.2428, 0.7991, 0.8942], ["H", "2i", 0.2461, 0.3095, 0.9426], ["H", "2i", 0.2735, 0.7967, 0.2295], ["H", "2i", 0.2557, 0.4152, 0.2521], ["H", "2i", 0.3057, 0.094, 0.3765], ["H", "2i", 0.276, 0.3251, 0.3725], ["H", "2i", 0.3951, 0.4635, 0.7978], ["H", "2i", 0.4569, 0.5036, 0.5953], ["H", "2i", 0.5207, 0.3096, 0.2712], ["Br", "2i", 0.2483, 0.8547, 0.5333], ["Br", "2i", 0.324, 0.5607, 0.0324], ["Br", "2i", 0.3295, 0.0317, 0.0585], ["Br", "2i", 0.4192, 0.2146, 0.5851]], "relaxed_in": "r²SCAN+rVV10", "starting_structure": "a measured one from the Crystallography Open Database"}, "values": {"electron_mass_mₑ": 3.1, "electron_masses_by_direction_mₑ": {"at 22° from [1−1−1]": 1.2, "at 5° from [1−11]": 16, "at 23° from [110]": 20}, "electron_density_of_states_mass_mₑ": 4.8, "effective_density_of_conduction_states_at_300_K_per_cm3": 2.6e+20, "conduction_bottom_at": "zone-boundary point k = (0, 0, 0.5)", "distance_to_the_next_conduction_band_eV": 0.0, "hole_mass_mₑ": 2.8, "hole_masses_by_direction_mₑ": {"at 34° from the normal to the bc plane": 1.2, "at 21° from [101]": 5.0, "at 15° from the normal to the ac plane": 15}, "hole_density_of_states_mass_mₑ": 3.1, "effective_density_of_valence_states_at_300_K_per_cm3": 1.4e+20, "valence_top_at": "zone-boundary point k = (0.5, 0, 0.5)", "distance_to_the_next_valence_band_eV": 0.04}, "ground_state": {"method": "r²SCAN+rVV10", "program": "dft", "energy_above_hull_meV_per_atom": 122, "magnetic_order": "none"}, "notes_on_the_results": {"notes": ["The remaining notes are on the crystal's structure and ground state.", "Its volume ends 6% smaller than in the measured structure from which it began. The calculation leaves out thermal and zero-point expansion.", "In our tests on crystals of molecules, so narrow a gap in r²SCAN+rVV10 was typically 25 to 40% narrower than HSE06's, which may itself be too narrow."]}, "run_times": {"this_property": ["r²SCAN+rVV10 single point with band energies, 6 runs (68 atoms, 16 k-points): from 19 s (bands at 42 k-points) to 71 s (bands at 320 k-points) on 16 vCPUs (AMD EPYC), summing to 4.7 min.", "BoltzTraP2, band interpolation and Boltzmann transport (68 atoms, 10 bands, 715 irreducible k-points): 27 s on 4 vCPUs (AMD EPYC).", "Together these used 77 vCPU-minutes."]}}